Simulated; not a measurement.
{"material": "amorphous SiO₂/largely crystalline HfO₂ with an oxide layer of 75% Sn and 25% Ga", "family": "dipole layers between amorphous silica and largely crystalline hafnia", "design": {"dopant": "Sn", "codopant": "Ga", "share": 25}, "added_cations_1e14_per_cm2": {"Ga": 1.81, "Sn": 5.44}, "method": "Learned potentials made this structure. NEP89 quenched the two films, and PET-MAD relaxed them, and then, with every mass set to 25 u, melted the middle of the stack at 5000 K, held it at 3200 K for 4.5 ps, cooled it to 1400 K in 9 ps and then to 100 K, and relaxed it. r²SCAN at 500 eV (PAW, Γ point, dipole correction) then relaxed it for up to 12 steps, towards 0.12 eV/Å. Atoms tagged 0 stayed where the potentials put them, and those tagged 2 moved as one body. The undoped stacks' and crystalline oxides' values were calculated beforehand in the DFT code, with the same PAW files. A threshold shift is the vacuum step of a blank, which is the same stack with a layer of HfO₂, less this stack's.", "check_against_measurements": "This method missed its check: for six elements, differences between mean shifts were 0.32 V off, where 0.25 was allowed and predicting no change gives 0.44. That supports a large change's direction, and not its size. The other quantities are unchecked. No measured shift was compared for Ga. No measured shift was compared for Sn.", "limits": "There is no silicon channel, gate metal or fixed charge, and the layer was put at the interface by hand. The potentials have no explicit long-range electrostatics. PET-MAD's energies favour large dipoles more than r²SCAN's do, so it probably exaggerates differences between layers. The slab's free faces can set its gap. The melt's height is fixed by an assumed volume for each oxide, which the added thickness mostly repeats.", "note": "This is one small glass. Its step scatters from glass to glass by 0.6 to 1.2 V, depending on the layer, so only the mean of many is a prediction. A state's shares are as the DFT code divides it among the atoms, and another division would give other shares.", "zero_of_the_shifts": "The blank only adds HfO₂ to HfO₂, which should shift nothing, yet its vacuum step lies 0.26 ± 0.05 V from that of the stack with no layer, for an unknown cause. So the zero of these shifts is unsure by about that much, and those from the blank were mostly more negative than the measured ones.", "threshold_shift_of_all_cells_V": {"mean": 0.114, "standard_error": 0.069, "cells": 120, "mean_from_the_stack_with_no_layer": 0.375}, "r2SCAN": {"vacuum_step_hafnia_less_silica_eV": -2.336, "slab_gap_eV": 3.305, "highest_filled_state_shares": {"O": 0.97, "Si": 0.03, "Hf": 0.0, "Sn": 0.0, "Ga": 0.0}, "lowest_empty_state_shares": {"O": 0.58, "Si": 0.02, "Hf": 0.04, "Sn": 0.34, "Ga": 0.02}, "threshold_shift_V": 0.44, "largest_force_left_eV_per_angstrom": 0.082, "dopants": {"Ga": {"effective_coordination_number": 3.87, "oxygen_bond_angstrom": 1.827, "share_of_its_oxygens_on_Si": 0.5, "share_of_its_oxygens_on_Hf": 0.38}, "Sn": {"effective_coordination_number": 4.8, "oxygen_bond_angstrom": 2.01, "share_of_its_oxygens_on_Si": 0.43, "share_of_its_oxygens_on_Hf": 0.43}}, "Si_O_Si_bridges": 40, "oxygens_on_one_Si": 16, "O_O_bonds": 0}, "structure_from_the_learned_potentials": {"cell_angstrom": [10.5, 10.5, 29.0], "elements": "O O O O Si Si O Si Si Si Si O O Si O O O O Si O O O Si O O O Si Si O Si Si Si Si O O O O Si O O O Si O Si O O O O Si O O O O O O Si Si O Si O O O O O Si O O O O Si O O Hf O O O O O O O O O O O O O O Hf O Hf O Hf O O Hf O O O O O Hf Hf O Hf O O O O O Hf O Hf Hf Hf O Hf O Hf O Hf O O O O O O Hf Hf Hf O Hf O O O Hf Hf Hf O O O O Hf Hf O Sn O Sn Sn O Sn O Ga O Sn O O O O Sn O O O O O O Ga O", "tags": "11100110101111110100100100100100010101110111101110000011010011101010010111211112112221122211221212112121222222211222121212121112221211212112111211111111111111111111111", "positions_angstrom": [[1.185, 4.09, 11.087], [4.137, 7.472, 15.571], [8.219, 3.846, 10.3], [1.158, 9.436, 7.188], [10.282, 9.322, 7.994], [6.687, 5.586, 12.288], [2.048, 8.894, 11.985], [3.871, 9.848, 6.502], [7.659, 3.046, 11.576], [7.702, 5.45, 6.453], [3.997, 0.158, 9.396], [2.888, 6.677, 13.431], [1.019, 6.569, 10.179], [8.084, 8.925, 15.191], [4.594, 8.681, 12.93], [0.195, 0.287, 11.552], [6.388, 6.367, 6.254], [9.693, 8.362, 11.966], [8.786, 3.986, 8.846], [4.925, 8.612, 6.332], [10.287, 4.535, 8.932], [4.45, 1.598, 8.823], [5.206, 7.167, 7.015], [8.025, 10.035, 10.891], [5.641, 7.363, 8.58], [8.546, 9.056, 5.414], [4.242, 7.16, 12.569], [4.771, 2.083, 7.31], [7.656, 3.997, 5.719], [1.086, 5.014, 9.738], [1.164, 9.407, 5.576], [3.706, 4.853, 7.91], [9.131, 0.048, 5.817], [4.774, 4.997, 9.147], [3.899, 6.18, 6.975], [6.549, 3.961, 12.316], [9.299, 10.493, 7.447], [2.001, 1.508, 14.214], [6.09, 0.245, 12.667], [3.944, 2.783, 17.535], [9.624, 7.906, 7.533], [9.599, 9.67, 11.023], [5.44, 6.209, 13.11], [6.577, 0.26, 11.125], [2.687, 0.279, 10.32], [0.422, 7.996, 5.168], [2.454, 0.906, 12.777], [6.578, 6.144, 10.758], [5.275, 6.387, 9.847], [3.931, 3.467, 7.078], [6.352, 2.299, 7.178], [4.395, 0.877, 6.267], [0.125, 0.099, 5.11], [2.744, 9.601, 5.317], [6.903, 1.812, 10.879], [1.814, 10.467, 11.65], [9.46, 7.758, 5.898], [1.914, 6.129, 16.147], [7.792, 2.586, 6.524], [8.871, 6.288, 5.678], [8.1, 5.966, 12.871], [5.368, 10.168, 10.186], [0.284, 5.918, 13.128], [8.246, 1.367, 5.535], [5.649, 9.609, 13.718], [8.867, 2.793, 7.736], [1.235, 2.924, 13.959], [2.251, 5.004, 8.609], [7.91, 5.144, 8.059], [3.146, 6.265, 15.089], [3.472, 9.816, 8.09], [10.291, 9.343, 9.582], [5.117, 4.294, 16.52], [3.152, 9.503, 20.266], [1.485, 9.454, 23.887], [9.616, 4.575, 14.848], [8.93, 2.417, 16.839], [6.394, 4.107, 18.381], [5.879, 7.608, 18.25], [6.727, 5.956, 23.89], [5.674, 9.442, 19.994], [5.764, 2.267, 19.84], [1.799, 7.704, 22.07], [9.542, 9.459, 23.837], [9.539, 5.963, 23.844], [6.14, 2.512, 16.31], [1.117, 4.308, 18.184], [5.58, 0.706, 23.458], [4.33, 4.214, 21.877], [8.172, 5.96, 22.368], [3.236, 7.9, 18.292], [4.541, 7.605, 19.814], [4.329, 0.706, 21.872], [7.055, 4.208, 22.074], [7.272, 5.969, 18.573], [7.054, 0.708, 22.074], [3.195, 5.965, 20.208], [4.285, 5.966, 23.835], [8.516, 5.859, 20.264], [8.314, 0.453, 18.273], [5.584, 4.208, 23.461], [4.544, 0.659, 19.746], [7.054, 7.708, 22.076], [4.716, 4.183, 19.729], [1.803, 0.706, 22.07], [9.582, 0.708, 21.884], [9.541, 2.458, 23.838], [6.728, 9.458, 23.89], [1.8, 4.21, 22.064], [2.917, 9.456, 22.354], [4.286, 9.459, 23.827], [9.739, 0.658, 19.739], [1.845, 9.384, 18.671], [0.337, 0.706, 23.465], [9.581, 4.21, 21.885], [5.579, 7.707, 23.462], [0.389, 0.198, 17.944], [0.338, 4.207, 23.465], [0.458, 9.465, 20.137], [0.335, 7.705, 23.468], [0.571, 5.975, 19.948], [1.484, 5.953, 23.888], [8.419, 9.441, 20.264], [1.484, 2.46, 23.881], [6.522, 5.827, 16.488], [3.209, 2.534, 20.105], [7.171, 2.177, 18.193], [2.92, 5.958, 22.356], [8.17, 9.458, 22.366], [4.287, 2.459, 23.826], [10.01, 4.253, 19.804], [6.728, 2.458, 23.885], [3.336, 1.816, 15.049], [1.01, 2.421, 16.568], [8.172, 2.458, 22.364], [9.891, 7.656, 19.805], [2.919, 2.459, 22.352], [3.986, 5.186, 18.015], [8.504, 2.499, 19.997], [9.582, 7.705, 21.884], [5.811, 5.917, 20.072], [2.072, 6.174, 18.29], [7.156, 9.307, 18.595], [4.329, 7.706, 21.874], [2.08, 2.4, 18.314], [8.437, 7.682, 18.418], [10.215, 3.988, 16.592], [0.889, 7.358, 11.925], [4.132, 6.938, 10.941], [10.126, 0.859, 16.204], [9.158, 7.726, 15.198], [5.725, 7.505, 16.347], [8.725, 10.384, 15.258], [4.611, 1.128, 16.338], [0.505, 2.319, 19.644], [5.118, 10.155, 15.13], [0.723, 7.758, 18.197], [3.095, 0.505, 18.111], [0.102, 3.898, 12.755], [9.059, 4.813, 18.048], [7.065, 8.805, 16.483], [8.97, 2.808, 12.514], [7.004, 8.719, 13.987], [1.015, 0.392, 14.884], [3.956, 4.861, 15.076], [9.235, 6.27, 14.197], [5.783, 0.491, 17.956]]}, "structure_after_r2SCAN": {"cell_angstrom": [10.5, 10.5, 29.0], "elements": "O O O O Si Si O Si Si Si Si O O Si O O O O Si O O O Si O O O Si Si O Si Si Si Si O O O O Si O O O Si O Si O O O O Si O O O O O O Si Si O Si O O O O O Si O O O O Si O O Hf O O O O O O O O O O O O O O Hf O Hf O Hf O O Hf O O O O O Hf Hf O Hf O O O O O Hf O Hf Hf Hf O Hf O Hf O Hf O O O O O O Hf Hf Hf O Hf O O O Hf Hf Hf O O O O Hf Hf O Sn O Sn Sn O Sn O Ga O Sn O O O O Sn O O O O O O Ga O", "tags": "11100110101111110100100100100100010101110111101110000011010011101010010111211112112221122211221212112121222222211222121212121112221211212112111211111111111111111111111", "positions_angstrom": [[1.228, 3.994, 11.055], [4.233, 7.337, 15.528], [8.229, 3.832, 10.301], [1.158, 9.436, 7.188], [10.282, 9.322, 7.994], [6.729, 5.526, 12.26], [2.114, 8.812, 12.003], [3.871, 9.848, 6.502], [7.694, 2.991, 11.554], [7.702, 5.45, 6.453], [4.04, 0.14, 9.382], [2.939, 6.595, 13.413], [1.015, 6.507, 10.225], [8.148, 8.766, 15.121], [4.65, 8.6, 12.882], [0.276, 0.222, 11.575], [6.388, 6.367, 6.254], [9.753, 8.319, 11.992], [8.786, 3.986, 8.846], [4.925, 8.612, 6.332], [10.289, 4.518, 8.942], [4.45, 1.598, 8.823], [5.206, 7.167, 7.015], [8.096, 9.985, 10.884], [5.641, 7.363, 8.58], [8.546, 9.056, 5.414], [4.283, 7.082, 12.536], [4.771, 2.083, 7.31], [7.656, 3.997, 5.719], [1.097, 4.97, 9.734], [1.164, 9.407, 5.576], [3.706, 4.853, 7.91], [9.131, 0.048, 5.817], [4.796, 4.972, 9.129], [3.899, 6.18, 6.975], [6.587, 3.903, 12.299], [9.299, 10.493, 7.447], [2.055, 1.382, 14.19], [6.185, 0.148, 12.644], [4.029, 2.599, 17.528], [9.624, 7.906, 7.533], [9.668, 9.62, 11.029], [5.478, 6.136, 13.084], [6.644, 0.199, 11.091], [2.75, 0.216, 10.33], [0.422, 7.996, 5.168], [2.563, 0.819, 12.768], [6.606, 6.104, 10.74], [5.303, 6.356, 9.824], [3.931, 3.467, 7.078], [6.352, 2.299, 7.178], [4.395, 0.877, 6.267], [0.125, 0.099, 5.11], [2.744, 9.601, 5.317], [6.949, 1.755, 10.865], [1.892, 10.384, 11.651], [9.46, 7.758, 5.898], [2.006, 5.998, 16.109], [7.792, 2.586, 6.524], [8.871, 6.288, 5.678], [8.143, 5.897, 12.857], [5.426, 10.142, 10.147], [0.337, 5.804, 13.127], [8.246, 1.367, 5.535], [5.731, 9.493, 13.66], [8.867, 2.793, 7.736], [1.236, 2.777, 13.947], [2.251, 5.004, 8.609], [7.91, 5.144, 8.059], [3.227, 6.146, 15.044], [3.472, 9.816, 8.09], [10.339, 9.314, 9.584], [5.176, 4.111, 16.451], [3.232, 9.289, 20.199], [1.576, 9.218, 23.824], [9.66, 4.425, 14.839], [8.986, 2.181, 16.757], [6.452, 3.891, 18.312], [5.952, 7.383, 18.183], [6.818, 5.72, 23.826], [5.758, 9.215, 19.933], [5.84, 2.032, 19.774], [1.89, 7.468, 22.007], [9.634, 9.223, 23.774], [9.63, 5.728, 23.781], [6.187, 2.311, 16.241], [1.186, 4.092, 18.114], [5.671, 0.471, 23.395], [4.421, 3.978, 21.814], [8.263, 5.724, 22.304], [3.298, 7.688, 18.254], [4.618, 7.376, 19.749], [4.42, 0.471, 21.809], [7.146, 3.973, 22.011], [7.344, 5.74, 18.522], [7.145, 0.472, 22.01], [3.278, 5.731, 20.145], [4.376, 5.73, 23.772], [8.594, 5.624, 20.2], [8.339, 0.257, 18.258], [5.674, 3.972, 23.398], [4.612, 0.428, 19.682], [7.144, 7.472, 22.013], [4.788, 3.954, 19.66], [1.894, 0.471, 22.006], [9.673, 0.472, 21.82], [9.632, 2.222, 23.775], [6.819, 9.222, 23.826], [1.891, 3.974, 22.001], [3.008, 9.22, 22.29], [4.377, 9.223, 23.764], [9.799, 0.432, 19.681], [1.902, 9.168, 18.614], [0.428, 0.47, 23.401], [9.672, 3.974, 21.821], [5.67, 7.471, 23.399], [0.381, -0.096, 17.863], [0.429, 3.971, 23.402], [0.55, 9.249, 20.095], [0.426, 7.469, 23.405], [0.642, 5.743, 19.891], [1.575, 5.717, 23.825], [8.511, 9.198, 20.192], [1.575, 2.224, 23.818], [6.602, 5.617, 16.417], [3.28, 2.308, 20.058], [7.22, 1.967, 18.107], [3.011, 5.722, 22.293], [8.261, 9.222, 22.303], [4.378, 2.223, 23.763], [10.084, 4.02, 19.749], [6.819, 2.222, 23.822], [3.364, 1.705, 15.072], [1.063, 2.193, 16.536], [8.263, 2.222, 22.301], [9.966, 7.434, 19.744], [3.01, 2.223, 22.288], [4.066, 4.996, 17.951], [8.59, 2.281, 19.957], [9.673, 7.469, 21.82], [5.887, 5.693, 20.011], [2.139, 5.963, 18.228], [7.229, 9.082, 18.533], [4.42, 7.47, 21.811], [2.166, 2.213, 18.256], [8.507, 7.447, 18.363], [10.258, 3.744, 16.539], [0.928, 7.294, 11.962], [4.153, 6.873, 10.918], [10.206, 0.635, 16.137], [9.248, 7.597, 15.156], [5.832, 7.3, 16.271], [8.765, 10.234, 15.197], [4.658, 0.944, 16.296], [0.586, 2.08, 19.553], [5.192, 10.014, 15.08], [0.786, 7.536, 18.152], [3.13, 0.308, 18.042], [0.163, 3.79, 12.707], [9.119, 4.566, 17.996], [7.148, 8.616, 16.427], [9.017, 2.732, 12.473], [7.063, 8.57, 13.929], [1.085, 0.215, 14.805], [4.02, 4.729, 15.028], [9.285, 6.116, 14.19], [5.822, 0.27, 17.886]]}, "run_times": ["melt and quench of 2 cells with the learned potential PET-MAD, 64 runs (167 atoms): 2,105 to 6,058 s each on 4 vCPUs (AMD EPYC, Intel Xeon).", "r²SCAN relaxation, 128 runs (167 atoms): 113 to 1,350 s each on 16 vCPUs (AMD EPYC, Intel Xeon).", "HSE06 single point, 4 runs (167 atoms): 551 to 1,048 s each on 16 vCPUs (Intel Xeon)."]}